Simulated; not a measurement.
{"property": "binding of a point defect to a dislocation", "host": "AlSb", "host_structure": "zinc-blende", "dislocation": "90° Shockley partial", "burgers_vector": "1/6⟨112⟩, 2.52 Å long", "line": "⟨110⟩", "glide_plane": "{111}", "core": "Sb core", "form": "glide set, with the double-period reconstruction", "defect": "Cd in place of Al", "series": ["Substitutes for Al, and its vacancy, at the 90° Shockley partial (Sb core; double period) in AlSb, by defect", "Cd in place of Al at the dislocations of AlSb, by dislocation"], "definition": "The defect's energy in the perfect crystal less that at its best place found at the core, each over the same cell without it, so that a positive value means attraction. The defect is defined by the atoms added and removed, and may take any shape. The main value has the Fermi level 40% of the way up each method's own gap, which is about as near to the middle as the clean cores stay neutral in both r²SCAN and HSE06, and on each side the charge that HSE06 makes stable there, among those found. The cores' own bands keep their filling.", "cell": "A periodic cell of 576 atoms, 17.5 Å long along the line, has two straight dislocations of opposite sign, joined by a ribbon of intrinsic stacking fault. Each lies 21 Å from the nearest other, and the cell was strained to cancel its mean stress, except along the line. The two cores are chemically unlike, and can carry opposite charges, which shifts each one's electrostatic potential. One dislocation takes the defect.", "method": "Plane-wave PAW DFT in our DFT code, at 0 K, with no vibrations or spin–orbit coupling. Every run has a cutoff of 330 eV (the middle of its fade, and below the program's default for many elements), with our DFT code's larger frozen core for Sb, and Gaussian smearing of 0.01 eV. r²SCAN relaxed the structures, at its own lattice. The values in HSE06 and a dielectric-dependent r²SCAN hybrid (9.7% exact exchange, which is 1/ε∞ in r²SCAN) are single points on those. Each supercell's energy follows our DFT code's search for lower electronic states, magnetic ones included. The reference is a perfect supercell of 576 atoms with the same length along the line. Forces are under 0.02 eV/Å, at the k-point (¼, ¼, ¼). Charged cells have Kumagai and Oba's correction, with r²SCAN's static permittivity (a mean of 11.6), and the two cells are aligned by the potential at the atoms farthest from the cores. A charge counts only where our own test finds its carriers bound to the defect, and not spread through the cell or along a core. A carrier that only a hybrid's own relaxation would trap is missed.", "search": "At the core the learned potential PET-MAD made 65 relaxations, from unlike sites and from random leaps. At each charge of the main search another learned potential relaxed 45 starts. DFT relaxed 25 structures: the lowest of those and some sites picked for their strain or bonding, and at other charges its own lowest and some with a bond opened. The perfect crystal was searched likewise, with 4 in DFT.", "known_errors": "This kind of calculation missed its small check against measurements. In Si, r²SCAN binds neutral O 44% and neutral B 90% more strongly than measured, and neutral Au 53% more weakly, though measurements average over sites. A weaker check of sites, mostly against images of nitride alloys, passed with 9 of 10: in eight cases in GaN, AlN and diamond (four from one experiment) r²SCAN puts the solute on the observed side of the core, as its size alone would, and in GaN it picks the dislocation that gathers more Al, but not the one that gathers more Mg. Binding energies in other hosts, and the charge levels, are unchecked. In 15 repeats, a cell with 1.8 times the atoms changed r²SCAN's binding by 0.025 eV (3%) on average, and by up to 0.08 eV (20%) for a charged dopant in GaAs. In 5, a longer line changed it by 0.016 eV (1%) on average. In 29 random cases, two searches from different seeds, one twice as wide and neither with exchanges of atoms, gave main values within 0.05 eV in 25. For a vacancy and an interstitial in SiC they differed by 0.6 and 0.7 eV (19 and 66%). In 6 cases the energy at some charge differed by over 0.1 eV, so the other charges and the levels are less sure. On 67 bindings in 14 semiconductors, r²SCAN in VASP differed by 0.024 eV (2%) on average, and at most by 0.18 eV (43%), for Cu in InP. That leaves out five in which VASP ended in another spin state, and those in which it gave no value. In 58 tests of r²SCAN, PBEsol and RPBE on small cells, these settings gave forces within 0.5% of those at 600 eV with the default cores.", "doubts": ["A charged defect's binding here includes the electrostatic potential of a charged line, which depends on the distance to the other core, and in a real crystal on its screening."], "charge": {"at_the_core": -1, "in_the_perfect_crystal": -1}, "binding_energy_eV": {"r²SCAN": 0.63, "HSE06": 0.65, "dielectric-dependent r²SCAN hybrid": 0.65}, "agreement": "All find attraction. They span 0.02 eV, or 3% of their mean size.", "by_charge": {"+1": {"r²SCAN at the core": "leaves holes in a band", "r²SCAN in the perfect crystal": "leaves holes in a band"}, "0": {"r²SCAN at the core": "leaves holes in a band", "r²SCAN in the perfect crystal": "leaves holes in a band"}, "−1": {"r²SCAN at the core": "4 Sb at 2.79–2.82 Å, 0.0 μB", "r²SCAN in the perfect crystal": "4 Sb at 2.77 Å, 0.0 μB", "binding_eV": {"r²SCAN": 0.63, "HSE06": 0.65}}, "−2": {"r²SCAN at the core": "4 Sb at 2.80–2.87 Å, 1.0 μB, but not stable while the clean core is neutral, so the core itself may hold these carriers", "r²SCAN in the perfect crystal": "not calculated"}, "−3": {"r²SCAN at the core": "4 Sb at 2.80–2.87 Å, 0.0 μB, but not stable while the clean core is neutral, so the core itself may hold these carriers", "r²SCAN in the perfect crystal": "not calculated"}}, "charge_levels": {"about": "Transitions between the charges that count, in eV above the perfect crystal's valence edge, so with no shallow, hydrogen-like ones. HSE06 has only the charges that r²SCAN makes stable, or nearly so, in or near its gap, at the core or in the crystal. The core's are given only within the window in which the clean core stays neutral, as judged by the clean array's bands and by opening a bond to trap two carriers. Here it's narrowed by a deeper trap, which separate runs found by relaxing a guest's charged form without the guest.", "r²SCAN": {"crystal's_gap": 1.52, "in_the_perfect_crystal": "none found", "window": [0.31, 0.63], "at_the_core": "none found", "binding_eV_with_the_Fermi_level_at_the_window's_ends": [0.63, 0.63]}, "HSE06": {"crystal's_gap": 1.79, "in_the_perfect_crystal": "none found", "window": [0.31, 0.85], "at_the_core": "none found", "binding_eV_with_the_Fermi_level_at_the_window's_ends": [0.65, 0.65]}}, "by_place": {"about": "r²SCAN's binding at each unlike place that it relaxed, with the charge −1 there and in the perfect crystal.", "columns": ["x from the core's middle (Å)", "y", "the clean site's volume (% over the crystal's)", "nearest atoms", "binding (eV)"], "rows": [[-0.6, 0.5, 1.9, "4 Sb at 2.79–2.82 Å", 0.63], [1.1, 0.6, 2.0, "4 Sb at 2.78–2.81 Å", 0.6], [2.8, 3.8, 5.3, "4 Sb at 2.80–2.87 Å", 0.59], [2.8, 3.8, 5.3, "4 Sb at 2.80–2.87 Å", 0.12], [-12.3, -10.3, 0.0, "4 Sb at 2.77–2.78 Å", 0.0, "between the dislocations"], [-2.3, -7.0, -3.5, "4 Sb at 2.73–2.76 Å", -0.06]]}, "structures_in_r²SCAN": {"about": "Of the main states. Atoms are given in Å from the guest, with z along the line, and at the core y normal to {111}. The crystal's nearest neighbours are 2.68 Å apart. A Löwdin charge depends on its basis, and suits only a comparison of the two places.", "clean_core": {"period_ang": 8.74, "in_8.74_ang_of_line": {"rings_of_3_4_5_or_7_atoms": {"5": 4, "7": 8}, "atoms_without_their_four_usual_neighbours": {"Sb bonded to 3 Al and 1 Sb": 4}}, "shortest_and_longest_bonds_ang": {"Al–Sb": [2.61, 2.79], "Sb–Sb": [2.9, 2.9]}, "least_and_greatest_bond_angle_deg": [95, 133]}, "at_the_core": {"ang_from_the_core's_middle": 0.8, "side": "level with its middle", "clean_site's_Voronoi_volume_percent_over_the_crystal's": 1.9, "clean_site's_neighbours": {"Sb": 4}, "electron's_potential_energy_at_the_clean_site_over_the_far_atoms'_eV": -0.53, "nearest_atoms": "4 Sb at 2.79–2.82 Å", "ang_off_its_site": 0.14, "host_atoms_that_moved_over_0.3_bonds": 0, "Lowdin_charge_e": 1.18, "moment_added_to_the_cell_muB": 0.0, "charge_correction_eV": 0.06, "atoms": ["Cd 0.00 0.00 0.00", "Sb 0.83 2.62 -0.48", "Sb 1.46 -1.19 -2.07", "Sb -2.50 -1.10 -0.64", "Sb 0.17 -1.25 2.52", "Al -0.45 3.42 1.70", "Al -3.69 -0.10 1.47", "Sb -3.08 2.54 1.61", "Al 0.70 -3.83 1.88", "Sb 4.10 -1.20 -0.88", "Al -0.45 3.44 -2.68", "Al -3.44 -0.09 -2.86", "Sb -2.49 -1.22 3.57", "Al 1.67 -0.04 4.30", "Al 0.95 -3.78 -2.57", "Al -2.82 -3.73 -0.58", "Sb 0.96 2.55 3.92", "Al 1.71 -0.05 -4.49"]}, "in_the_perfect_crystal": {"nearest_atoms": "4 Sb at 2.77 Å", "ang_off_its_site": 0.0, "host_atoms_that_moved_over_0.3_bonds": 0, "Lowdin_charge_e": 1.2, "moment_added_to_the_cell_muB": 0.0, "charge_correction_eV": 0.06, "atoms": ["Cd 0.00 0.00 0.00", "Sb 1.31 -0.93 -2.26", "Sb 1.31 -0.93 2.26", "Sb -2.62 -0.93 0.00", "Sb 0.00 2.77 0.00", "Al 0.03 -0.02 -4.37", "Al 0.03 -0.02 4.38", "Al -2.55 -3.56 0.00", "Al -3.81 -0.02 -2.17", "Al -1.25 3.60 -2.17", "Al -3.81 -0.02 2.17", "Al -1.25 3.60 2.17", "Al 2.51 3.59 0.00", "Al 1.28 -3.56 -2.21", "Al 1.28 -3.56 2.21", "Al 3.79 -0.02 -2.21", "Al 3.79 -0.02 2.21"]}}, "run_times": ["r²SCAN relaxation of the host alone in the dipole's cell, with a search for lower electronic states, in our DFT code (576 atoms): 659 s on 32 vCPUs (AMD EPYC).", "a search of a defect's sites and shapes, with the learned potential PET-MAD, 2 runs (576 atoms): 196 to 299 s each on 16 vCPUs (AMD EPYC, Intel Xeon).", "r²SCAN relaxation of the defect in the dipole's cell, with a search for lower electronic states, in our DFT code, 25 runs (576 atoms): 35 to 132 s each on one H100.", "relaxations with a learned potential, and not DFT, 8 runs (576 atoms): 3 to 10 s each on one shared H100.", "r²SCAN relaxation of the host after the guest has left, in the dipole's cell, with a search for lower electronic states, in our DFT code, 2 runs (576 atoms): 47 to 50 s each on one H100.", "HSE06 single point of the defect in the dipole's cell, with a search for lower electronic states, in our DFT code, 3 runs (576 atoms): 66 to 438 s each on one H100.", "HSE06 single point of the host alone in the dipole's cell, with a search for lower electronic states, in our DFT code (576 atoms): 63 s on one H100.", "r²SCAN relaxation of carriers that the clean core traps, in the dipole's cell, with a search for lower electronic states, in our DFT code, 2 runs (576 atoms): 58 to 95 s each on one H100.", "HSE06 single point of carriers that the clean core traps, in the dipole's cell, with a search for lower electronic states, in our DFT code (576 atoms): 68 s on one H100.", "dielectric-dependent r²SCAN hybrid single point of the defect in the dipole's cell, with a search for lower electronic states, in our DFT code (576 atoms): 93 s on one H100.", "dielectric-dependent r²SCAN hybrid single point of the host alone in the dipole's cell, with a search for lower electronic states, in our DFT code (576 atoms): 90 s on one H100.", "r²SCAN relaxation of the host alone in the perfect supercell, with a search for lower electronic states, in our DFT code (576 atoms): 31 s on one H100.", "r²SCAN relaxation of the defect in the perfect supercell, with a search for lower electronic states, in our DFT code, 4 runs (576 atoms): 36 to 65 s each on one H100.", "HSE06 single point of the defect in the perfect supercell, with a search for lower electronic states, in our DFT code (576 atoms): 75 s on one H100.", "HSE06 single point of the host alone in the perfect supercell, with a search for lower electronic states, in our DFT code (576 atoms): 67 s on one H100.", "dielectric-dependent r²SCAN hybrid single point of the defect in the perfect supercell, with a search for lower electronic states, in our DFT code (576 atoms): 97 s on one H100.", "dielectric-dependent r²SCAN hybrid single point of the host alone in the perfect supercell, with a search for lower electronic states, in our DFT code (576 atoms): 93 s on one H100."]}